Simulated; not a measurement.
{"formula": "TiNbMo", "space_group": "Fmm2", "property": "optical response and colour of a metal", "method": {"name": "r²SCAN", "program": "dft", "known_error": "In our tests on 21 metals, its reflectance near 633 nm missed the measured one by 4 percentage points in the median, but by 19 to 28 in copper, TiN and AuAl₂, and in an earlier test by 38 in VN."}, "notes": ["The spectrum is that of independent particles, without local fields or spin–orbit coupling. The free electrons' damping isn't calculated, but taken as 0.1 eV. The transitions between bands are smeared by 0.1 eV, and their lifetimes, which would smooth peaks and dips, are left out.", "A reflectance is a flat surface's at normal incidence, and the colour is that of its mirror reflection in daylight. They and ε are means over polarisations. The film is free-standing and has that mean ε, and the sunlight is AM1.5G. The sphere is far smaller than the wavelength, and a value for a range is a mean over photon energy.", "The lowest plasmon is taken as the first energy at which ε₁ rises through zero with an ε₂ under 2, or under 5 if that zero is sharp. The strongest peak of energy loss can lie far higher. Over 8 eV ε₁ often grazes zero, so the plasmon can be many eV wide, and another zero could have counted. Its energy hasn't been tested against measurement."], "structure": {"cell": {"a": 3.213, "b": 4.703, "c": 13.286}, "sites": [["Ti", "4a", 0, 0, 0], ["Nb", "4a", 0, 0, 0.3208], ["Mo", "4a", 0, 0, 0.6582]], "relaxed_in": "r²SCAN", "starting_structure": "a calculated one, made by putting other elements into a structure from the Materials Project or the Crystallography Open Database and relaxing it with the learned potential PET-OMat"}, "values": {"unscreened_plasma_energy_of_free_electrons_eV": 5.64, "least_unscreened_plasma_energy_over_polarisations_eV": 5.07, "polarisation_of_plasmon_and_onset": "along a", "lowest_plasmon_eV": 10.55, "interband_onset_eV": null, "reflectance_percent": {"450 nm": 55, "550 nm": 59, "633 nm": 61, "650 nm": 62}, "permittivity_at_633_nm": {"ε1": -4.7, "ε2": 23}, "interband_ε2": {"0.5 eV": 122, "0.75 eV": 80, "1 eV": 52, "1.25 eV": 32, "1.5 eV": 27, "2 eV": 23, "3 eV": 17, "5 eV": 15}, "plasmonic_quality_−ε1/ε2_at_633_nm": 0.2, "colour_CIELAB": {"L*": 81, "a*": 0, "b*": 4, "C*": 4}, "sunlight_absorbed_by_an_opaque_piece_percent": 32, "daylight_through_a_10_nm_film_percent": 18, "width_of_hyperbolic_range_eV": 0.0, "absorption_of_a_small_sphere_in_water_um2_per_um3": {"400 to 700 nm": 13, "700 to 1350 nm": 3.6}, "mean_interband_ε2_from_800_to_2500_nm": 57}, "ground_state": {"method": "r²SCAN", "program": "dft", "energy_above_hull_meV_per_atom": 70, "magnetic_order": "none"}, "notes_on_the_results": {"notes": ["The free electrons' plasma energy is 5.64 eV (6.0 along a, 5.8 along b and 5.1 along c). The plasmon is given for light polarised along a, where the crystal conducts best. That polarisation's ε₁ first rises through zero at 3.19 eV, but with an ε₂ of 17 that is too damped to count as a plasmon. The lowest zero that is sharp, or has little loss, is the plasmon at 10.55 eV.", "Up to 8 eV, the mean ε₂ of the transitions between bands has a local peak of 22 at 4.0 eV. For light polarised along a, the ε₂ of the transitions between bands is already over 1 at 0.3 eV, the lowest energy that is looked at, so no onset is given. A clear window, in which it stays under 1 just above the plasmon, is looked for only where the plasmon lies under 5 eV.", "At 633 nm, by axis, ε is −5.9 + 22i along a, −8.8 + 17i along b and 0.67 + 31i along c. Depending on the polarisation, it reflects 61% along a, 63% along b and 60% along c, a contrast of 3 points.", "The absorption of a small sphere of it in water has no strong, clear peak between 0.5 and 5 eV, but rises to 31 μm² per μm³ by 5 eV. The sphere's plasmon needs ε₁ near −3.5 and a small ε₂.", "From 1.84 eV to 2.08 eV, ε₁ is negative for one polarisation and positive for another, and that is the widest of several such stretches. But to count as hyperbolic it has to be larger in size than ε₂ in both, and no such range is 0.05 eV wide. Within that stretch it comes nearest at 1.96 eV, where ε is −5.9 + 22i along a, −8.8 + 17i along b and 0.67 + 31i along c.", "The remaining notes are on the crystal's structure and ground state.", "Another structure of this formula, one from Alexandria in space group P3m1, lies 51 meV per atom below the crystal."]}, "run_times": {"this_property": ["r²SCAN single point with independent-particle optics (3 atoms, 1,500 k-points, 52 bands, k·p interpolation between the k-points): 61 s on 4 vCPUs (AMD EPYC)."]}}